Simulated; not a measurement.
{"series": "Responses to fields and strains: ZrO2 with 2 Y on cation sites and 2 Nb on cation sites, in a cell of 32 formula units, as a (001) film", "what_changes": "the strain", "about": "These values are gathered from the members' own records, and the series may have further members that aren't given here. A pair of members is compared in the methods that have both. The methods disagree on it if two put it in opposite orders, each by more than any stated margin, and it's otherwise too close to tell if one is within that margin. Signs are counted likewise. A percentage is null where the mean size is within the margin. Agreement between methods doesn't show that they're right.", "quantities": [{"quantity": "the polar phase's static permittivity normal to the film", "methods_and_checks": ["DFT, for one domain at 0 K, from structures that the learned potential PET-MAD proposed. Each functional has its own relaxations. Against measurements, the static permittivity of stress-free cells in r²SCAN+rVV10 had errors of −31 to +145% (8 values) in HfO2 and its alloys and −11 to +27% (6 values) in ZrO2 and its alloys."], "members": [{"member": "-2%", "r²SCAN+rVV10": 26.9, "r²SCAN": 27.6, "PBEsol": 27.5, "LDA": 26.0}, {"member": "0%", "r²SCAN+rVV10": 28.0, "r²SCAN": 29.2, "PBEsol": 28.6, "LDA": 26.5}, {"member": "2%", "r²SCAN+rVV10": 30.7, "r²SCAN": 33.0, "PBEsol": 31.3, "LDA": 28.2}], "agreement": {"margin": 0.3, "all methods": {"on_each_member's_sign": {"agree": 3, "disagree": 0}, "on_each_pair's_order": {"agree": 3, "disagree": 0}}, "r²SCAN against r²SCAN+rVV10": {"on_each_member's_sign": {"agree": 3, "disagree": 0}, "on_each_pair's_order": {"agree": 3, "disagree": 0}, "mean_difference": 1.4, "mean_absolute_difference_as_percent_of_the_mean_size": 4.9, "mean_absolute_difference_in_changes_between_members_as_percent_of_their_mean_size": 42.1}, "PBEsol against r²SCAN+rVV10": {"on_each_member's_sign": {"agree": 3, "disagree": 0}, "on_each_pair's_order": {"agree": 3, "disagree": 0}, "mean_difference": 0.6, "mean_absolute_difference_as_percent_of_the_mean_size": 2.1, "mean_absolute_difference_in_changes_between_members_as_percent_of_their_mean_size": 0.0}, "LDA against r²SCAN+rVV10": {"on_each_member's_sign": {"agree": 3, "disagree": 0}, "on_each_pair's_order": {"agree": 3, "disagree": 0}, "mean_difference": -1.63, "mean_absolute_difference_as_percent_of_the_mean_size": 5.7, "mean_absolute_difference_in_changes_between_members_as_percent_of_their_mean_size": 42.1}}}, {"quantity": "the polar phase's e33, in C/m²", "methods_and_checks": ["DFT, for one domain at 0 K, from structures that the learned potential PET-MAD proposed. Each functional has its own relaxations. Signs are for an axis along the polarisation, as counted from the fluorite structure. This quantity wasn't checked against measurements in HfO2 or ZrO2."], "members": [{"member": "-2%", "r²SCAN+rVV10": -1.02, "r²SCAN": -0.8, "PBEsol": -0.92, "LDA": -1.23}, {"member": "0%", "r²SCAN+rVV10": -1.74, "r²SCAN": -1.59, "PBEsol": -1.62, "LDA": -1.83}, {"member": "2%", "r²SCAN+rVV10": -2.46, "r²SCAN": -2.49, "PBEsol": -2.31, "LDA": -2.42}], "agreement": {"margin": 0.015, "all methods": {"on_each_member's_sign": {"agree": 3, "disagree": 0}, "on_each_pair's_order": {"agree": 3, "disagree": 0}}, "r²SCAN against r²SCAN+rVV10": {"on_each_member's_sign": {"agree": 3, "disagree": 0}, "on_each_pair's_order": {"agree": 3, "disagree": 0}, "mean_difference": 0.113, "mean_absolute_difference_as_percent_of_the_mean_size": 7.7, "mean_absolute_difference_in_changes_between_members_as_percent_of_their_mean_size": 17.4}, "PBEsol against r²SCAN+rVV10": {"on_each_member's_sign": {"agree": 3, "disagree": 0}, "on_each_pair's_order": {"agree": 3, "disagree": 0}, "mean_difference": 0.123, "mean_absolute_difference_as_percent_of_the_mean_size": 7.1, "mean_absolute_difference_in_changes_between_members_as_percent_of_their_mean_size": 3.5}, "LDA against r²SCAN+rVV10": {"on_each_member's_sign": {"agree": 3, "disagree": 0}, "on_each_pair's_order": {"agree": 3, "disagree": 0}, "mean_difference": -0.0867, "mean_absolute_difference_as_percent_of_the_mean_size": 6.5, "mean_absolute_difference_in_changes_between_members_as_percent_of_their_mean_size": 17.4}}}, {"quantity": "the polar phase's d33 with its plane clamped, in pm/V", "methods_and_checks": ["DFT, for one domain at 0 K, from structures that the learned potential PET-MAD proposed. Each functional has its own relaxations. Signs are for an axis along the polarisation, as counted from the fluorite structure. This quantity wasn't checked against measurements in HfO2 or ZrO2."], "members": [{"member": "-2%", "r²SCAN+rVV10": -2.63, "r²SCAN": -2.03, "PBEsol": -2.43, "LDA": -3.11}, {"member": "0%", "r²SCAN+rVV10": -4.81, "r²SCAN": -4.32, "PBEsol": -4.59, "LDA": -5.05}, {"member": "2%", "note": "Its own record lists a doubt. The polar phase's softest strain has a modulus of 59 GPa in r²SCAN+rVV10, 41 GPa in r²SCAN, 56 GPa in PBEsol and 71 GPa in LDA, so the constants d that involve it are uncertain.", "r²SCAN+rVV10": -7.45, "r²SCAN": -8.03, "PBEsol": -7.23, "LDA": -7.37}], "agreement": {"margin": 0.05, "all methods": {"on_each_member's_sign": {"agree": 3, "disagree": 0}, "on_each_pair's_order": {"agree": 3, "disagree": 0}}, "r²SCAN against r²SCAN+rVV10": {"on_each_member's_sign": {"agree": 3, "disagree": 0}, "on_each_pair's_order": {"agree": 3, "disagree": 0}, "mean_difference": 0.17, "mean_absolute_difference_as_percent_of_the_mean_size": 11.2, "mean_absolute_difference_in_changes_between_members_as_percent_of_their_mean_size": 24.5}, "PBEsol against r²SCAN+rVV10": {"on_each_member's_sign": {"agree": 3, "disagree": 0}, "on_each_pair's_order": {"agree": 3, "disagree": 0}, "mean_difference": 0.213, "mean_absolute_difference_as_percent_of_the_mean_size": 4.3, "mean_absolute_difference_in_changes_between_members_as_percent_of_their_mean_size": 0.4}, "LDA against r²SCAN+rVV10": {"on_each_member's_sign": {"agree": 3, "disagree": 0}, "on_each_pair's_order": {"agree": 3, "disagree": 0}, "mean_difference": -0.213, "mean_absolute_difference_as_percent_of_the_mean_size": 5.4, "mean_absolute_difference_in_changes_between_members_as_percent_of_their_mean_size": 11.6}}}, {"quantity": "the monoclinic phase's static permittivity normal to the film, with its long axis (when stress-free) along the film's normal and its twofold axis in the film's plane", "methods_and_checks": ["DFT, for one domain at 0 K, from structures that the learned potential PET-MAD proposed. Each functional has its own relaxations. Against measurements, the static permittivity of stress-free cells in r²SCAN+rVV10 had errors of −31 to +145% (8 values) in HfO2 and its alloys and −11 to +27% (6 values) in ZrO2 and its alloys."], "members": [{"member": "-2%", "r²SCAN+rVV10": 16.4, "r²SCAN": 16.5, "PBEsol": 16.8, "LDA": 16.0}, {"member": "0%", "r²SCAN+rVV10": 16.9, "r²SCAN": 17.2, "PBEsol": 17.5, "LDA": 16.4}], "agreement": {"margin": 0.2, "all methods": {"on_each_member's_sign": {"agree": 2, "disagree": 0}, "on_each_pair's_order": {"agree": 1, "disagree": 0}}, "r²SCAN against r²SCAN+rVV10": {"on_each_member's_sign": {"agree": 2, "disagree": 0}, "on_each_pair's_order": {"agree": 1, "disagree": 0}, "mean_difference": 0.2, "mean_absolute_difference_as_percent_of_the_mean_size": 1.2, "mean_absolute_difference_in_changes_between_members_as_percent_of_their_mean_size": 40.0}, "PBEsol against r²SCAN+rVV10": {"on_each_member's_sign": {"agree": 2, "disagree": 0}, "on_each_pair's_order": {"agree": 1, "disagree": 0}, "mean_difference": 0.5, "mean_absolute_difference_as_percent_of_the_mean_size": 3.0, "mean_absolute_difference_in_changes_between_members_as_percent_of_their_mean_size": 40.0}, "LDA against r²SCAN+rVV10": {"on_each_member's_sign": {"agree": 2, "disagree": 0}, "on_each_pair's_order": {"agree": 1, "disagree": 0}, "mean_difference": -0.45, "mean_absolute_difference_as_percent_of_the_mean_size": 2.7, "mean_absolute_difference_in_changes_between_members_as_percent_of_their_mean_size": 20.0}}}]}